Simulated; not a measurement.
{"formula": "NiPd4Cu5", "space_group": "P4/mmm", "property": "magnetocrystalline anisotropy and orbital moments", "method": {"name": "r²SCAN with spin–orbit coupling, in the projected form, by second variation, summed by tetrahedra", "program": "dft", "known_error": "On 20 ferromagnetic metals in our tests, given their measured structures and orders, it had the measured easy direction for 16 and the anisotropy constant within a factor of two for 10, but another order can reverse its sign. r²SCAN has no unique form for spins that can tilt. On 60 random magnets with small cells, in the DFT code but with smearing, older PAW data and coarser k-meshes, the spin–orbit part in its multicollinear form, which we trust less, differed from the projected form's by a median of 21%, and had the other sign for 6. In the projected form, second variation came within 10% of self-consistent runs for 56 of the 58 of those that had both."}, "notes": ["The anisotropy is for 0 K, and includes the dipolar energy. We haven't tested the orbital moments against measurements.", "An element's sites are numbered as they come in the structure.", "The remaining notes are on the crystal's structure and ground state.", "r²SCAN can give a metal moments that are too large, or that the real one lacks, and can choose the wrong order."], "caution": "The crystal's structure or ground state is in some doubt; see the notes after the results.", "structure": {"cell": {"a": 2.951, "c": 14.696}, "sites": [["Ni", "1a", 0, 0, 0], ["Pd", "2g", 0, 0, 0.1897], ["Pd", "2g", 0, 0, 0.3967], ["Cu", "1d", 0.5, 0.5, 0.5], ["Cu", "2h", 0.5, 0.5, 0.087], ["Cu", "2h", 0.5, 0.5, 0.2938]], "relaxed_in": "r²SCAN", "starting_structure": "a calculated one from the Alexandria database"}, "values": {"anisotropy_constant_MJ_per_m3": -0.21, "anisotropy_energy_meV_per_magnetic_atom": -0.17, "easy_plane_at_right_angles_to": "c", "direction_is_clear_of_the_k_point_error": true, "spin_magnetisation_T": 0.07, "orbital_moments_μB": {"spins along c": {"Ni": 0.071, "Pd1": 0.002, "Cu2": 0.0}, "spins along a": {"Ni": 0.063, "Pd1": 0.001, "Cu2": 0.003}}}, "ground_state": {"method": "r²SCAN", "program": "dft", "energy_above_hull_meV_per_atom": 35, "magnetic_order": "ferromagnetic", "kind_of_order_is_decided_in_this_method": false}, "notes_on_the_results": {"notes": ["Spin–orbit coupling is added to the collinear state by second variation. In r²SCAN the spin moments within atomic spheres are Ni 0.67, Cu2 0.05 μB.", "The spins lie in the plane at right angles to c. Along c they cost 0.171 meV per magnetic atom more, so K = −0.214 MJ/m³, to within about 0.006 from the k-points and how they are summed.", "In meV per magnetic atom, the energy along a less that along c is made of −0.173 from spin–orbit coupling in second variation with smearing, +0.007 from removing the smearing and −0.005 from the dipolar fields between the atoms (without a sample's shape). Half the change in each element's spin–orbit energy is Ni −0.243, Pd +0.112, Cu −0.035. That splits what two elements cause together equally between them, and would add up to the first part if second order were exact.", "Orbital moments are means over a site's atoms, projected on orthogonalised (Löwdin) atomic orbitals, in second variation, and positive where parallel to the atom's spin.", "The anisotropy field 2|K|/M would be 7.9 T, but no field, magnetic hardness or energy product is given as a value where μ₀M is under 0.2 T.", "The dipolar part is summed over the spin density of the run without spin–orbit coupling. It leaves out each atom's field on itself, taking an atom to be all the points that lie nearest to it.", "In its projected form, r²SCAN sees the spin density only along the direction that is being tested, so a tilt of the spins away from that direction has no exchange field.", "The finest k-mesh has 4,056 points. The directions' energies are summed on it by tetrahedra, which have no smearing but converge more slowly with the k-mesh. The density, the spin and orbital moments and the elements' shares have a Gaussian smearing of 0.1 eV. The PAW data and the cutoff, of 528 eV, are the defaults of the DFT code.", "The remaining notes are on the crystal's structure and ground state.", "The magnetic order is undecided, since the lowest states are too close to rank with confidence."]}, "run_times": {"this_property": ["r²SCAN single point (10 atoms, 507 k-points, spin-polarised): 36 s on 8 vCPUs (Intel Xeon).", "NumPy and SciPy, dipolar sum over the spin density: 6 s on 8 vCPUs (Intel Xeon).", "r²SCAN single point with force-theorem magnetic anisotropy, continued from the converged state (10 atoms, 507 k-points, 4,056-point k-mesh for the non-self-consistent bands, spin-polarised): 5.0 min on 8 vCPUs (Intel Xeon).", "Together these used 46 vCPU-minutes."]}}